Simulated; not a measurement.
{"formula": "NiPdO3", "space_group": "R-3", "property": "orbital make-up of the electronic states", "method": {"name": "r²SCAN+U (U = 2.4 eV on Ni), with Löwdin's projections of the states", "program": "our DFT code", "known_error": "In our tests on eleven compounds of Cr to Ni, VASP's U, which acts on other orbitals than our DFT code's, gave the d states 1 to 9 points more of the valence edge, in one made the lowest empty state another band's, and moved the d states' centre up by up to 0.4 eV and the anion's p down by up to 0.6 in the five where those were compared, while another choice of orbitals often changes a share by 10 to 60% of itself."}, "notes": ["Our DFT code projects the states on free atoms' orbitals, made orthogonal by Löwdin's method, and our own script averages over energy, so counts and shares are approximate.", "A shell's centre is the mean energy of the middle 80% of its filled states, over all its element's atoms, and its marks are the means around their 10% and 90% points. Its count includes its share of the bonds, so a formally empty shell has one too.", "What a shell has below the lowest energy that is counted, as in the 2s bands of N, O and F, is left out, so its count can be short.", "Energies are from the valence-band top, and states are counted down to −12 eV. A shell may have gaps between its marks, so its centre is a mean and needn't be a level. Weight in a distant band can pull a mark far out, and the centre too.", "The U lowers the filled states of the shell that it acts on and raises the empty ones, so these figures depend on its size.", "The shares of the highest filled and the lowest empty state are means over any states that are degenerate with them. Those within 0.3 eV can differ, since a flatter band nearby can outweigh that state.", "The rest of the states lies in shells that aren't named, such as most elements' outer s, or in no orbital, as between the atoms. Most metals' empty p shells aren't projected on, so their neighbours' counts and shares take in part of that weight.", "The remaining notes are on the crystal's structure and ground state.", "In our tests on oxides of divalent Mn or Ni, the gap in r²SCAN with a U was mostly too narrow, by up to 1.8 eV.", "r²SCAN+U can choose the wrong magnetic order, or give one to a crystal that really has none."], "structure": {"cell": {"a": 5.096, "c": 13.755}, "sites": [["Ni", "6c", 0, 0, 0.1434], ["Pd", "6c", 0, 0, 0.3429], ["O", "18f", 0.0071, 0.3076, 0.2507]], "relaxed_in": "r²SCAN+U (U = 2.4 eV on Ni)", "starting_structure": "a guess, made by putting other elements into another crystal's structure, and relaxing or resizing it with learned potentials"}, "values": {"filled_shells": {"Ni 3d": {"electrons_per_atom": 8.2, "centre_eV": -2.77, "lower_mark_eV": -5.6, "upper_mark_eV": -1.0}, "Pd 4d": {"electrons_per_atom": 7.9, "centre_eV": -3.66, "lower_mark_eV": -6.4, "upper_mark_eV": -0.8}, "O 2p": {"electrons_per_atom": 4.9, "centre_eV": -3.39, "lower_mark_eV": -6.3, "upper_mark_eV": -0.6}}, "shares_within_0.3_eV_of_the_valence_band_top_percent": {"O 2p": 59, "Pd 4d": 20, "Ni 3d": 17, "the rest": 3}, "shares_within_0.3_eV_of_the_conduction_band_bottom_percent": {"Pd 4d": 44, "O 2p": 40, "Ni 3d": 6, "the rest": 10}, "shares_of_the_highest_filled_state_percent": {"O 2p": 61, "Pd 4d": 20, "Ni 3d": 16, "the rest": 3}, "shares_of_the_lowest_empty_state_percent": {"Pd 4d": 44, "O 2p": 38, "Ni 3d": 6, "the rest": 13}}, "ground_state": {"method": "r²SCAN+U", "program": "our DFT code", "energy_above_hull_meV_per_atom": 0, "magnetic_order": "antiferromagnetic"}, "run_times": {"this_property": ["Our DFT code, r²SCAN+U single point with density of states (10 atoms, 6×6×6 k-mesh, 13×13×13 k-mesh for the density of states, spin-polarised): 47 s on 16 vCPUs (AMD EPYC)."]}}